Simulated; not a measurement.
{"formula": "Y2Hf3Ge4", "space_group": "P4_12_12", "property": "Bader charges", "method": {"name": "r²SCAN, with Bader's analysis of the density", "program": "our DFT code", "known_error": "In our tests on over 100 crystals, our DFT code's and VASP's mean charges of an element differed by 0.01 e in the median, and by about 0.3 e at most, in perchlorates, where our DFT code's match a calculation with all the electrons."}, "notes": ["Sites are numbered by element in the order of the structure's list, and are given only where an element's atoms differ by 0.05 e or more.", "A Bader charge is not an oxidation state: in a salt it's usually smaller, and in an alloy it also counts how the atoms share the space.", "Our own script averages the atoms' charges, and gives any maximum of the density on a bond between two like atoms of a non-metal or metalloid to those atoms.", "Electrons between the atoms, as in an electride, count as an atom's unless the density has a maximum there.", "The values leave out spin–orbit coupling."], "caution": "The crystal's structure or ground state is in some doubt; see the notes after the results.", "values": {"mean_charges_e": {"Y": 1.58, "Hf": 1.26, "Ge": -1.74}, "charges_of_unlike_sites_e": {"Hf1": 1.17, "Hf2": 1.31}, "mean_basin_volumes_Å3": {"Y": 16.0, "Hf": 16.3, "Ge": 25.7}}, "structure": {"cell": {"a": 7.374, "c": 13.513}, "sites": [["Y", "8b", -0.0003, 0.3388, 0.0316], ["Hf", "4a", 0.6693, 0.6693, 0], ["Hf", "8b", 0.0042, 0.16, 0.6252], ["Ge", "8b", 0.0334, 0.703, 0.9316], ["Ge", "8b", 0.1307, 0.1986, 0.8237]], "relaxed_in": "r²SCAN", "starting_structure": "a calculated one from the Materials Cloud three-dimensional crystals database, as copied in the data set Massive Atomic Diversity"}, "ground_state": {"method": "r²SCAN", "program": "our DFT code", "energy_above_hull_meV_per_atom": 0, "magnetic_order": "ferromagnetic", "kind_of_order_is_decided_in_this_method": false}, "notes_on_the_results": {"notes": ["The remaining notes are on the crystal's structure and ground state.", "The magnetic order is undecided, since the lowest states are too close to rank with confidence. DFT often gives a metal weak moments that the real one lacks, so this one's may not be real."]}, "run_times": {"this_property": ["Our DFT code, r²SCAN single point with Bader charges (36 atoms, 128 k-points, spin-polarised): 7.2 min on 16 vCPUs (AMD EPYC)."]}}